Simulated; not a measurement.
{"formula": "RbFeU2S4", "space_group": "Cmcm", "property": "band gap", "method": {"name": "HSE06, without phonons or spin–orbit coupling", "program": "dft", "known_error": "We have no test on such magnets, and in our tests on four magnetic dioxides of actinides HSE06 missed the measured gap by 0.3 eV on average."}, "notes": ["The least direct gap is taken within one spin.", "HSE06's band edges were sought on its k-mesh, at points where the ground state's bands lie at or near their edges, and where its own levels pointed to a narrower gap. So a place that symmetry doesn't fix is usually taken from those bands, and is only rough.", "HSE06 can open a false gap in a magnetic chalcogenide, pnictide or intermetallic compound of V, Cr, Fe, Co or Ni that is really a metal, or make a real gap far too wide: in one of our tests three times the measured one.", "HSE06 with spin–orbit coupling isn't set up here for magnets.", "Spin–orbit coupling, which is left out, splits a partly filled f shell, and may change this gap markedly.", "Coordinates of k are in the reciprocal axes of the conventional cell.", "The remaining notes are on the crystal's structure and ground state.", "A partly filled 5f shell has several states in r²SCAN, and a calculation can end in one that is up to 0.1 eV per atom above the lowest, with another gap and another ranking of the magnetic orders. In our tests, r²SCAN's volumes for metals with moments on uranium ran from 4% too small to 7% too large.", "DFT can miss strong correlation in the 5f bands of uranium, so the real states at the Fermi level may be quite different.", "Without a U, r²SCAN can turn an insulating sulfide or selenide with moments into a metal, as r²SCAN did GaV₄S₈ in our tests, though most such metals had no gap in HSE06 either.", "r²SCAN can give a metal moments that are too large, or that the real one lacks, and can choose the wrong order.", "r²SCAN puts the magnetic metals Cr, Fe and Co too low in energy beside many of their compounds, so this crystal's energy above the hull may be too high."], "caution": "The crystal's structure or ground state is in some doubt; see the notes after the results.", "structure": {"cell": {"a": 3.964, "b": 14.186, "c": 13.7}, "sites": [["Rb", "4c", 0, 0.1048, 0.25], ["Fe", "4c", 0, 0.8368, 0.25], ["U", "8f", 0, 0.3663, 0.0586], ["S", "4a", 0, 0, 0], ["S", "4c", 0, 0.4274, 0.25], ["S", "8f", 0, 0.2605, 0.6136]], "relaxed_in": "r²SCAN", "starting_structure": "a calculated one from the Alexandria database"}, "values": {"band_gap_eV": 0.17, "gap_type": "indirect", "valence_top_at": "zone-boundary point k = (0, 1, 0)", "conduction_bottom_at": "near k = (0.47, 0.62, 0.38)", "least_direct_gap_eV": 0.5, "least_direct_gap_at": "zone-boundary point k = (0, 1, 0)", "band_gap_with_spin_orbit_eV": null}, "ground_state": {"method": "r²SCAN", "program": "dft", "energy_above_hull_meV_per_atom": 72, "band_gap_eV": 0.0, "band_gap_with_spin_orbit_eV": 0.0, "magnetic_order": "ferrimagnetic"}, "notes_on_the_results": {"notes": ["Both edges belong to the majority spin.", "The remaining notes are on the crystal's structure and ground state.", "The ground state's moments on uranium are the spins alone, without the orbital moments that spin–orbit coupling brings. The real moments on uranium, and their order, may be quite different, and in many such metals they vanish."]}, "run_times": {"this_property": ["HSE06 single point with band energies, 3 runs (16 atoms, 40 k-points, spin-polarised): from 17 min to 29 min (both of those: bands at 7 k-points) on 32 vCPUs (Intel Xeon), summing to 69 min.", "PBEsol+U single point, 4 runs (16 atoms, 10 k-points, spin-polarised): 50 s to 4.3 min each on 4 vCPUs (Intel Xeon), summing to 8.4 min.", "PBEsol+U search for the lowest filling of the orbitals (16 atoms, 10 k-points, spin-polarised, light settings): 2.0 min on 4 vCPUs (Intel Xeon).", "Together these used 38 vCPU-hours."]}}